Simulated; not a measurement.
{"formula": "AgNb2S4", "space_group": "P3m1", "property": "electric field gradients and quadrupole couplings", "method": {"name": "r²SCAN+rVV10", "program": "dft", "known_error": "In our tests on 74 crystals, none a known magnet or with a U, 83 quadrupole couplings lay typically 10% from the measured ones, but small ones can be far off, and in four salts with nearly degenerate d orbitals Fe's Mössbauer splittings were mostly 1.6 to 3 times too large."}, "notes": ["The gradients are for atoms at rest. Vzz is the tensor's principal value of largest size. A coupling is the size of eQVzz/h, for the isotope's tabulated quadrupole moment Q (Stone, IAEA, INDC(NDS)-0833, 2021). A site's number counts its element's sites in the structure's order."], "caution": "Some of these results are doubtful; see the notes after them.", "values": {"sites": {"Ag": {"Vzz_1e21_V_per_m2": -11.2, "asymmetry": 0.0}, "Nb1": {"Vzz_1e21_V_per_m2": -1.42, "asymmetry": 0.0, "Vzz_axis": "along c", "isotope": "93Nb", "quadrupole_coupling_size_MHz": 11.0, "highest_NQR_line_MHz": 1.83}, "Nb2": {"Vzz_1e21_V_per_m2": -4.36, "asymmetry": 0.0, "Vzz_axis": "along c", "isotope": "93Nb", "quadrupole_coupling_size_MHz": 33.7, "highest_NQR_line_MHz": 5.62}, "S1": {"Vzz_1e21_V_per_m2": -2.05, "asymmetry": 0.0, "isotope": "33S", "quadrupole_coupling_size_MHz": 3.45, "highest_NQR_line_MHz": 1.72}, "S2": {"Vzz_1e21_V_per_m2": 2.74, "asymmetry": 0.0, "isotope": "33S", "quadrupole_coupling_size_MHz": 4.6, "highest_NQR_line_MHz": 2.3}, "S3": {"Vzz_1e21_V_per_m2": 1.47, "asymmetry": 0.0, "isotope": "33S", "quadrupole_coupling_size_MHz": 2.47, "highest_NQR_line_MHz": 1.23}, "S4": {"Vzz_1e21_V_per_m2": -2.84, "asymmetry": 0.0, "isotope": "33S", "quadrupole_coupling_size_MHz": 4.77, "highest_NQR_line_MHz": 2.39}}}, "structure": {"cell": {"a": 3.369, "c": 13.389}, "sites": [["Ag", "1a", 0, 0, 0], ["Nb", "1a", 0, 0, 0.254], ["Nb", "1b", "1/3", "2/3", 0.7047], ["S", "1a", 0, 0, 0.5922], ["S", "1a", 0, 0, 0.8207], ["S", "1b", "1/3", "2/3", 0.1366], ["S", "1b", "1/3", "2/3", 0.3668]], "relaxed_in": "r²SCAN+rVV10", "starting_structure": "a calculated one from the Materials Project"}, "ground_state": {"method": "r²SCAN+rVV10", "program": "dft", "energy_above_hull_meV_per_atom": 12, "magnetic_order": "ferromagnetic", "kind_of_order_is_decided_in_this_method": false}, "notes_on_the_results": {"notes": ["The run for the nuclei lost most of the crystal's weak moments, so its values aren't those of the magnetic state.", "By Löwdin's projections, Nb1's d orbitals hold 4.14 electrons, and dxy + dx²−y² − (dxz + dyz)/2 − dz² is +0.13, with z along the axis of Vzz; Nb2's d orbitals hold 4.10 electrons, and dxy + dx²−y² − (dxz + dyz)/2 − dz² is +0.04, with z along the axis of Vzz. These counts move charge from anions to cations, so they compare only between sites with like neighbours, and to about 0.03 electron. A positive imbalance makes Vzz more positive, but uneven p orbitals, which aren't counted, often outweigh it.", "At Ag, S1, S2, S3 and S4, a coarser mesh of k-points may change the gradient by up to a quarter, or by 0.04 × 10²¹ V/m² where it is small.", "The remaining notes are on the crystal's structure and ground state.", "DFT often gives a metal weak moments that the real one lacks, so this one's may not be real."]}, "run_times": {"this_property": ["r²SCAN+rVV10 single point with electric field gradients, 2 runs (7 atoms, spin-polarised): 48 s (1,805 k-points) and 72 s (3,042 k-points) on 16 vCPUs (AMD EPYC).", "r²SCAN+rVV10 single point (7 atoms, 900 k-points, spin-polarised): 34 s on 16 vCPUs (AMD EPYC).", "Together these used 41 vCPU-minutes."]}}